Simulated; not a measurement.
{"formula": "La2O2(CN2)", "space_group": "P-3m1", "property": "lattice thermal conductivity", "of": {"temperature_K": 300}, "method": {"name": "the phonons' Boltzmann equation with three-phonon, four-phonon and isotope scattering, and wave-like tunnelling between branches, on forces from r²SCAN", "program": "The DFT code, phono3py 4.13 and FourPhonon 1.3, with our own scripts for the force constants", "known_error": "In our test of r²SCAN near 300 K on 44 crystals that are bonded in three dimensions, it lay typically 13% above single crystals' measured values and 50% above polycrystals', and one in ten was off by a factor of 2."}, "notes": ["The crystal is taken as perfectly ordered, and any mixing of its elements on one kind of site, as in a solid solution, would usually lower the conductivity, and greatly if their masses differ widely.", "The conductivity is a mean over directions, for the perfect lattice as it is at 0 K, whether or not that survives to this temperature.", "The force constants were fitted to the forces in 114 randomly displaced supercells, with Born charges found by perturbation theory with r²SCAN.", "The strongest bonds set the cubic forces' share, which says little of a loosely held atom.", "The carriers' medians are weighted by the heat that each mode carries, and that of the free path needn't be the product of the other two. These medians follow whichever modes still carry the heat, so more scattering can raise them.", "The carriers' speed along a direction is only its part that way, and the figures that name no direction are of the mean.", "Branches are counted from the lowest at each wavevector.", "The phonons' mesh has 1,575 wavevectors, and a listed mode's share of the heat is that of all its equivalent wavevectors together. The modes nearest Γ also stand for the longer waves that the mesh misses, so their shares, and those of the lowest frequencies, depend on the mesh. The four-phonon rates are sampled at random, so the lifetime and share of a mode that is scattered mostly that way can be far off.", "Tunnelling between branches is in the conductivity, and is left out of the shares of the heat and of the medians.", "Wavevectors q are in the reciprocal axes of the conventional cell.", "The remaining notes are on the crystal's structure and ground state.", "The gap in r²SCAN is typically 20 to 30% too narrow, by our tests."], "caution": "Some of these results are doubtful; see the notes after them.", "structure": {"cell": {"a": 3.999, "c": 8.404}, "sites": [["La", "2d", "1/3", "2/3", 0.3173], ["C", "1a", 0, 0, 0], ["O", "2d", "1/3", "2/3", 0.6034], ["N", "2c", 0, 0, 0.1462]], "relaxed_in": "r²SCAN", "starting_structure": "a calculated one, made by putting other elements into a structure from the Materials Project or the Crystallography Open Database and relaxing it with the learned potential PET-OMat"}, "values": {"conductivity_W_per_m_K": 7.2, "conductivity_by_axis_W_per_m_K": {"a": 8.9, "b": 8.9, "c": 3.8}, "isotopically_pure_conductivity_W_per_m_K": 7.2, "conductivity_in_100_nm_grains_W_per_m_K": 5.3, "conductivity_by_axis_within_one_100_nm_grain_W_per_m_K": {"a": 6.4, "b": 6.4, "c": 3.0}, "frequency_below_which_heat_is_carried_in_100_nm_grains_cm-1": {"50%": 83, "90%": 159}, "percent_of_heat_by_the_lowest_three_branches_in_100_nm_grains": 73, "lattice_thermal_diffusivity_mm2_per_s": 3.8, "isochoric_heat_capacity_MJ_per_m3_K": 1.89, "heat_carriers": {"median_free_path_nm": 27, "median_speed_km_per_s": 2.8, "median_lifetime_ps": 9.6, "percent_of_heat_capacity_that_carries_half_the_heat": 2.9}, "heat_carriers_along_the_best_direction": {"median_speed_km_per_s": 2.3, "median_lifetime_ps": 9.4, "percent_of_heat_capacity_that_carries_half_the_heat": 2.0}, "heat_carriers_along_the_worst_direction": {"median_speed_km_per_s": 2.1, "median_lifetime_ps": 11, "percent_of_heat_capacity_that_carries_half_the_heat": 0.6}, "frequency_below_which_heat_is_carried_cm-1": {"50%": 71, "90%": 148}, "percent_of_heat_by_frequency_cm-1": {"0 to 20": 5, "20 to 40": 20, "40 to 60": 13, "60 to 80": 19, "80 to 100": 14, "100 to 120": 11, "120 to 140": 7, "140 to 160": 4, "160 to 180": 2, "over 180": 5}, "percent_of_heat_by_branch": {"1": 26, "2": 30, "3": 23, "4": 7, "5": 8, "6": 2, "7 to 21": 5}, "modes_that_carry_the_most_heat": [{"branch": 3, "at": "q = (1/15, 0, 0)", "equivalent_wavevectors": 6, "frequency_cm-1": 36, "speed_km_per_s": 5.5, "lifetime_ps": 44, "percent_of_heat": 5.0}, {"branch": 1, "at": "q = (1/15, 0, 0)", "equivalent_wavevectors": 6, "frequency_cm-1": 10, "speed_km_per_s": 2.1, "lifetime_ps": 130, "percent_of_heat": 2.1}, {"branch": 2, "at": "q = (1/15, 0, 0)", "equivalent_wavevectors": 6, "frequency_cm-1": 19, "speed_km_per_s": 2.9, "lifetime_ps": 68, "percent_of_heat": 2.0}, {"branch": 3, "at": "q = (1/15, 0, 1/7)", "equivalent_wavevectors": 6, "frequency_cm-1": 42, "speed_km_per_s": 4.7, "lifetime_ps": 21, "percent_of_heat": 1.5}, {"branch": 3, "at": "q = (1/15, 1/15, 0)", "equivalent_wavevectors": 6, "frequency_cm-1": 61, "speed_km_per_s": 5.3, "lifetime_ps": 18, "percent_of_heat": 1.4}, {"branch": 3, "at": "q = (1/15, 1/15, 1/7)", "equivalent_wavevectors": 12, "frequency_cm-1": 63, "speed_km_per_s": 4.9, "lifetime_ps": 9.4, "percent_of_heat": 1.2}, {"branch": 1, "at": "q = (1/15, 1/15, 1/7)", "equivalent_wavevectors": 12, "frequency_cm-1": 32, "speed_km_per_s": 3.3, "lifetime_ps": 19, "percent_of_heat": 1.1}, {"branch": 3, "at": "q = (2/15, 0, 0)", "equivalent_wavevectors": 6, "frequency_cm-1": 71, "speed_km_per_s": 5.2, "lifetime_ps": 14, "percent_of_heat": 1.0}], "heat_capacity_weighted_anharmonic_linewidth_percent_of_frequency": 3.7, "that_linewidth_without_four_phonon_scattering_percent": 2.0, "cubic_forces_at_classical_thermal_displacements_percent_of_harmonic": 16, "four_phonon_percent_of_heat_carrying_phonons_scattering": 23, "tunnelling_percent_of_conductivity": 5}, "ground_state": {"method": "r²SCAN", "program": "dft", "energy_above_hull_meV_per_atom": 0, "magnetic_order": "none"}, "notes_on_the_results": {"notes": ["The conductivity would be 44% higher without four-phonon scattering, and 2% lower in the relaxation-time approximation.", "Our own correction for the longest sound waves, which phono3py's mesh samples poorly, gives 7% of the conductivity.", "The grains' walls are taken to scatter every phonon. The conductivity in grains includes 0.38 W/(m K) of tunnelling, which was calculated again with the walls' scattering added to the modes' widths. The values by axis within one grain include tunnelling.", "Tunnelling isn't calculated again for the mean values without four-phonon scattering and with one isotope of each element, but is held at 0.38 W/(m K).", "By the fitted force constants, the lowest optical mode at Γ is 90 cm⁻¹, moving the atoms mostly perpendicular to c, with 89% of its kinetic energy on La; and the lowest mode of the waves that double the cell, at A, is 12 cm⁻¹, moving the atoms mostly perpendicular to c, with 82% of its kinetic energy on La. Under 40 cm⁻¹ the fit can be off by tens of cm⁻¹, and can hide a weak instability. A mode can be low because its atoms are heavy, so these shares needn't show which atom is held most loosely.", "The widths and the four-phonon share may be too high, and the conductivity too low, since the crystal has stiff bonds, with phonons up to 2181 cm⁻¹, and where such bonds swing, as in a molecular ion, this method can overstate four-phonon scattering.", "In its harmonic spectrum, by frozen waves, a mode at Γ or on the zone's boundary is too soft, beside the calculation's noise, to be sure of its frequency or that it's real."]}, "run_times": {"this_property": ["Drawing of randomly displaced supercells: 1 s on 4 vCPUs (AMD EPYC).", "r²SCAN single point, 118 runs: from 8 s (21 atoms, 2×2×2 k-mesh) to 25 s (35 atoms, 2×2×2 k-mesh) on 4 vCPUs (AMD EPYC), summing to 29 min.", "r²SCAN DFPT permittivity and Born charges with their ground state (7 atoms, 108 k-points, further k-points of its own for the field's response): 12 s on 4 vCPUs (AMD EPYC).", "phono3py and FourPhonon, phonon Boltzmann transport with three-phonon scattering and randomly sampled four-phonon processes, after a fit of force constants to given forces (7 atoms, 1,575 three-phonon q-points): 3.6 min on 16 vCPUs (Intel Xeon).", "Together these used 2.9 vCPU-hours."]}}